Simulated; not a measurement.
{"formula": "CdC6O4Cl2·3H2O", "space_group": "C2/c", "property": "Bader charges", "method": {"name": "r²SCAN+rVV10, with Bader's analysis of the density", "program": "our DFT code", "known_error": "In our tests on over 100 crystals, our DFT code's and VASP's mean charges of an element differed by 0.01 e in the median, and by about 0.3 e at most, in perchlorates, where our DFT code's match a calculation with all the electrons."}, "notes": ["Sites are numbered by element in the order of the structure's list, and are given only where an element's atoms differ by 0.05 e or more.", "A Bader charge is not an oxidation state: in a salt it's usually smaller, and in an alloy it also counts how the atoms share the space.", "Our own script averages the atoms' charges, and gives any maximum of the density on a bond between two like atoms of a non-metal or metalloid to those atoms.", "The remaining notes are on the crystal's structure and ground state.", "The gap of an oxide of Zn, Cd, In or tetravalent Sn in r²SCAN+rVV10 is often half the real one."], "structure": {"cell": {"a": 4.727, "b": 14.462, "c": 14.026, "beta": 91.37}, "sites": [["Cd", "4e", 0, 0.1089, 0.25], ["H", "8f", 0.1015, 0.4981, 0.8552], ["H", "8f", 0.1243, 0.2004, 0.7896], ["H", "8f", 0.184, 0.0706, 0.6929], ["C", "8f", 0.0369, 0.3197, 0.4813], ["C", "8f", 0.0624, 0.2462, 0.4178], ["C", "8f", 0.2006, 0.325, 0.5655], ["O", "4e", 0, 0.8385, 0.25], ["O", "8f", 0.0995, 0.2331, 0.1533], ["O", "8f", 0.1644, 0.3837, 0.6298], ["O", "8f", 0.2155, -0.0065, 0.173], ["Cl", "8f", 0.2239, 0.4014, 0.0405]], "relaxed_in": "r²SCAN+rVV10", "starting_structure": "a calculated one from the Materials Cloud three-dimensional crystals database, as copied in the data set Massive Atomic Diversity"}, "values": {"mean_charges_e": {"Cd": 1.43, "H": 0.64, "C": 0.63, "O": -1.22, "Cl": -0.22}, "charges_of_unlike_sites_e": {"C1": 0.08, "C2": 0.89, "C3": 0.91, "O1": -1.27, "O2": -1.21, "O3": -1.2, "O4": -1.25}, "mean_basin_volumes_Å3": {"Cd": 15.1, "H": 1.9, "C": 7.7, "O": 16.3, "Cl": 26.6}}, "ground_state": {"method": "r²SCAN+rVV10", "program": "our DFT code", "energy_above_hull_meV_per_atom": 218, "magnetic_order": "none"}, "run_times": {"this_property": ["Our DFT code, r²SCAN+rVV10 single point with Bader charges (44 atoms, 80 k-points): 28 s on 16 vCPUs (AMD EPYC)."]}}